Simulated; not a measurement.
{"formula": "Fe5Co3", "space_group": "P4/mmm", "property": "magnetic ground state among collinear orders", "method": {"name": "r²SCAN", "program": "dft", "known_error": "On metals of V to Ni other than oxides and halides in our tests, it told rightly whether a magnet has a net moment or is an antiferromagnet in 82 of 96, made strong magnets' net moments 14% too large on average, and gave moments to 13 of 22 that have no magnetic order. Its competing phases and elements may have used one too. Put on one zero, their energies agreed within 0.13 meV per atom in nine of ten, but about one magnetic run in fifty ended in another state."}, "notes": ["The moments are spins alone, and a site's is that within a sphere whose radius is about 0.4 of its atom's shortest bond.", "A label such as Fe1 counts that element's sites, in the structure's order.", "Moments that are too large can reverse the polarisation's sign, as they do in iron.", "In our tests r²SCAN made most magnetic metals' net moments too large, a few by over half. A weak moment can be several times too large, and even a large one may not be real."], "caution": "Some of these results are doubtful; see the notes after them.", "structure": {"cell": {"a": 5.686, "c": 2.825}, "sites": [["Fe", "1a", 0, 0, 0], ["Fe", "4k", 0.2514, 0.2514, 0.5], ["Co", "1c", 0.5, 0.5, 0], ["Co", "2f", 0, 0.5, 0]], "relaxed_in": "r²SCAN", "starting_structure": "a calculated one from the Alexandria database"}, "values": {"magnetic_order": "ferromagnetic", "kind_of_order_is_decided_in_this_method": true, "net_moment_μB_per_formula_unit": 19.22, "magnetisation_T": 2.45, "site_moments_μB": {"Fe1": 2.67, "Fe2": 2.97, "Co1": 1.91, "Co2": 1.91}, "spin_polarisation_at_fermi_level_percent": -6, "list_of_orders": [{"order": "parallel spins", "energy_meV_per_magnetic_atom": 0}, {"order": "spins opposed in none of the Co1–Fe2 pairs at 2.45 Å, all of the Fe1–Fe2 pairs at 2.47 Å and all of the Co2–Fe1 pairs at 2.84 Å", "energy_meV_per_magnetic_atom": 216}, {"order": "spins opposed in half of the Co1–Fe2 pairs at 2.45 Å, half of the Fe1–Fe2 pairs at 2.47 Å and none of the Co2–Fe1 pairs at 2.84 Å (1.5 μB on Co)", "energy_meV_per_magnetic_atom": 371}, {"order": "spins opposed in all of the Co1–Fe2 pairs at 2.45 Å, all of the Fe1–Fe2 pairs at 2.47 Å and all of the Co2–Fe1 pairs at 2.84 Å", "energy_meV_per_magnetic_atom": 412}]}, "ground_state": {"method": "r²SCAN", "program": "dft", "energy_above_hull_meV_per_atom": 0}, "notes_on_the_results": {"notes": ["By their coarse meshes of k-points, the list's energies can be several meV off.", "The polarisation is averaged over about 0.1 eV, and is negative since it favours the minority spin.", "This is the lowest state found from 26 collinear starts. The list's distances and energies, per Fe or Co atom, are from rougher runs with fewer k-points, on the structure relaxed from parallel spins. With the two compared states relaxed and with the full k-points, the best other state lies 213 meV per Fe or Co atom higher. The list leaves out further states, from +376 up."]}}